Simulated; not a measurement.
{"material": "amorphous Y₅₅Hf₂₀Zr₂₀Si₅ oxide", "nominal_atomic_percent": {"Hf": 7.34, "O": 63.3, "Si": 1.83, "Y": 20.18, "Zr": 7.34}, "how_its_cells_were_made": "The learned potential PET-MAD-S 1.6 cooled 6 melts of about 99 atoms (starting temperature 3700 to 4100 K) at 82 to 270 K/ps, with its pressure corrected to DFT's, to 45% of their starting temperature, and then to 300 K in a few ps. VASP, in r²SCAN+rVV10 without spin, then relaxed each glass's atoms and volume at 0 K. Springs kept the hot anions from pairing. So fast a quench leaves more disorder than a real glass has, and the composition may really crystallise or unmix.", "cell": "Number 6 of 6. One cell's values scatter about the glass's.", "atoms_in_the_cell": {"Hf": 7, "O": 64, "Si": 2, "Y": 20, "Zr": 8}, "structure": {"method": "A learned potential's quench, last relaxed in r²SCAN+rVV10 by our DFT code.", "cubic_cell_side_angstrom": 11.244, "positions_angstrom": {"Hf": [[5.28, 0.21, 10.92], [0.09, 10.22, 0.1], [2.53, 11.24, 5.29], [7.42, 9.97, 5.21], [5.25, 0.52, 7.32], [8.26, 6.48, 4.56], [9.35, 10.49, 8.26]], "O": [[4.2, 1.3, 5.53], [9.36, 2.08, 1.79], [4.4, 1.54, 2.68], [1.17, 4.02, 4.03], [6.54, 5.08, 10.54], [9.8, 7.41, 3.52], [0.54, 6.8, 5.47], [1.18, 0.95, 6.36], [3.18, 0.31, 10.7], [1.77, 7.54, 3.11], [8.69, 9.51, 6.65], [9.65, 4.88, 4.75], [2.25, 6.89, 10.42], [4.44, 10.14, 1.13], [0.29, 9.75, 3.45], [1.24, 5.3, 1.11], [0.87, 2.43, 9.96], [4.05, 4.83, 2.11], [1.73, 1.29, 3.82], [10.64, 3.37, 6.96], [10.11, 2.18, 4.55], [1.41, 9.65, 9.98], [10.14, 4.54, 2.03], [10.03, 0.08, 10.12], [2.43, 2.64, 0.99], [2.88, 7.59, 7.43], [2.19, 3.99, 6.68], [3.84, 2.05, 8.25], [6.07, 2.6, 7.13], [10.98, 9.56, 7.65], [2.97, 9.93, 3.54], [6.14, 0.69, 9.11], [9.14, 1.12, 7.72], [10.29, 4.36, 10.6], [5.17, 9.52, 9.81], [1.6, 9.42, 5.68], [6.72, 5.5, 5.44], [7.82, 9.71, 9.38], [5.96, 10.66, 3.83], [6.84, 0.61, 5.9], [0.37, 5.97, 8.61], [4.53, 3.69, 4.64], [6.86, 0.32, 0.86], [9.52, 10.52, 1.39], [1.78, 9.52, 1.31], [7.64, 5.18, 2.82], [8.55, 6.71, 0.14], [8.82, 6.84, 6.45], [4.77, 5.0, 7.7], [6.51, 7.55, 8.89], [3.27, 4.35, 10.07], [6.07, 9.75, 7.26], [4.47, 7.23, 4.03], [4.57, 7.08, 0.42], [7.19, 8.2, 4.18], [8.19, 4.09, 7.98], [4.95, 2.2, 10.89], [3.52, 10.7, 7.06], [8.22, 2.53, 10.46], [7.32, 2.64, 4.11], [6.81, 8.3, 1.29], [10.69, 8.34, 0.39], [9.09, 10.41, 4.27], [0.53, 0.67, 1.23]], "Si": [[1.66, 9.12, 2.89], [6.41, 9.2, 8.75]], "Y": [[5.5, 5.37, 3.62], [1.88, 9.49, 7.89], [3.27, 8.87, 10.94], [8.43, 4.57, 0.43], [2.75, 0.4, 1.72], [0.23, 5.88, 3.3], [6.92, 5.8, 7.52], [2.55, 5.71, 8.41], [10.5, 0.43, 3.13], [2.69, 7.52, 5.27], [8.94, 8.41, 1.74], [8.19, 2.47, 6.33], [6.26, 3.03, 9.38], [10.11, 2.76, 9.01], [0.3, 3.11, 0.8], [0.01, 6.42, 10.7], [5.29, 8.89, 2.76], [2.99, 3.22, 3.09], [10.55, 5.59, 6.81], [10.6, 8.89, 5.44]], "Zr": [[8.62, 0.82, 0.34], [5.7, 1.39, 4.11], [3.17, 5.49, 0.45], [4.16, 3.42, 6.65], [2.91, 2.27, 10.11], [0.69, 2.71, 5.58], [6.53, 7.07, 10.94], [9.01, 3.53, 3.38]]}}, "density": {"method": "The volume that VASP's r²SCAN+rVV10 gave after the learned potential's quench.", "known_error": "It was 4% from the measured density (root mean square) in 45 oxide glasses and dense films.", "g_per_cm3": 5.65}, "thermal_conductivity": {"method": "Calculated by the harmonic theory of Allen and Feldman, in r²SCAN+rVV10 without spin, by our plane-wave PAW DFT code. That relaxed the cell's atoms again at its volume, to 0.003 eV/Å, and found its force constants by perturbation theory, at 500 eV and Γ. They were interpolated to 4×4×4 wavevectors, with the long-ranged forces of the Born charges. A mode's diffusivity sums its couplings to the others by the heat flux, and we gave that sum's delta function a Gaussian's standard deviation of 1 meV, which is four spacings of the lower half of the modes. The modes have Bose–Einstein statistics, and the structure is frozen at every temperature. Anharmonicity, the long free paths of sound waves, any electrons' heat and a film's interfaces are left out.", "known_error": "It usually reads low, and it failed its check on films. For about 55 bulk oxide glasses at room temperature, it gave a median 0.8 of the measured value, and 0.65 to 1.1 for eight in ten. About a quarter of those were measured as diffusivities, which we multiplied by our own heat capacities. For 19 oxide and nitride films the median was 0.8 too, but that range was 0.5 to 1.6, and it predicted the changes between one laboratory's films no better than assuming none. In–Zn and In–Ga–Zn oxides read 0.45 to 0.75, and no oxide of Hf or Zr could be checked. Other temperatures are nearly unchecked, and the cold values can be much lower still, as Si₃N₄'s was at 100 K.", "at_300_k_w_per_m_k": 0.841, "along_x_y_and_z_at_300_k_w_per_m_k": [0.856, 0.842, 0.826], "by_temperature_w_per_m_k": {"100 K": 0.442, "150 K": 0.602, "200 K": 0.713, "250 K": 0.789, "300 K": 0.841, "400 K": 0.905, "500 K": 0.94, "600 K": 0.96}}, "dielectric_response": {"method": "Perturbation theory in r²SCAN+rVV10 by our DFT code, on a shifted 2×2×2 mesh, with the ions' part from the harmonic modes at Γ. One soft mode can dominate that part in a cell.", "known_error": "These weren't themselves checked against measurements. In 356 oxide cells both constants were a median 2% above those of a method in VASP, whose static constant erred by about 25% against measured oxides. That one was 1.6 to 1.8 times too high for five of nine films with much La or Zr, and only 0.4 to 0.6 of the four highest measured constants, those of Nb₂O₅, SrTa₂O₆, LaLuO₃ and a bismuth borate.", "electronic_dielectric_constant": 3.9, "static_dielectric_constant": 16.7, "mean_born_charges_e": {"Hf": 4.64, "O": -2.39, "Si": 3.36, "Y": 3.77, "Zr": 4.8}}, "notes_on_the_results": {"remarks": ["1 of the 6 melts showed Bragg peaks at first, and ended amorphous only when cooled again, faster."]}, "run_times": ["r²SCAN+rVV10 relaxation, perturbation theory with a field and Allen–Feldman sums in our DFT code (101 atoms): 650 s on 16 vCPUs (AMD EPYC)."]}